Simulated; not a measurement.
{"formula": "Rb4BeSb2", "space_group": "R-3m", "property": "band gap", "method": {"name": "HSE06, without phonons or spin–orbit coupling, but for the values that name the coupling", "program": "dft", "known_error": "In our tests on 150 semiconductors to which it gave 1 to 4 eV, HSE06 missed the measured gap by 0.3 eV on average, and was up to about 1 eV too narrow in ionic ones."}, "notes": ["The change that spin–orbit coupling makes to the gap is from HSE06 made self-consistent with it.", "In our tests on 16 gaps under 4 eV, HSE06 with the coupling was 0.2 eV narrower than measured on average, and it can be 1 eV narrower in an ionic crystal.", "Coordinates of k are in the reciprocal axes of the conventional cell."], "structure": {"cell": {"a": 6.128, "c": 28.502}, "sites": [["Rb", "6c", 0, 0, 0.208], ["Rb", "6c", 0, 0, 0.3686], ["Be", "3a", 0, 0, 0], ["Sb", "6c", 0, 0, 0.0796]], "relaxed_in": "r²SCAN+rVV10", "starting_structure": "a calculated one from the Open Quantum Materials Database"}, "values": {"band_gap_eV": 1.59, "gap_type": "indirect", "valence_top_at": "zone-boundary point k = (0.5, 0, 0.5)", "conduction_bottom_at": "Γ", "least_direct_gap_eV": 1.64, "least_direct_gap_at": "Γ", "band_gap_with_spin_orbit_eV": 1.46, "gap_type_with_spin_orbit": "direct, or nearly so", "least_direct_gap_with_spin_orbit_eV": 1.46}, "ground_state": {"method": "r²SCAN+rVV10", "program": "dft", "energy_above_hull_meV_per_atom": 0, "band_gap_eV": 1.33, "band_gap_with_spin_orbit_eV": 1.23, "magnetic_order": "none"}, "run_times": {"this_property": ["HSE06 single point with band energies, 2 runs (7 atoms): 8 s (16 k-points, bands at 1 k-point) and 20 s (49 k-points, bands at 3 k-points) on 16 vCPUs (AMD EPYC).", "HSE06+SOC single point with band energies (7 atoms, 16 k-points, bands at 1 k-point): 31 s on 16 vCPUs (AMD EPYC).", "Together these used 16 vCPU-minutes."]}}